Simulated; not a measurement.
{"formula": "K3AgCu2Cl8", "space_group": "P-3m1", "property": "relaxed structure and formation energy", "method": {"name": "r²SCAN+rVV10", "program": "dft"}, "notes": ["A learned potential took the relaxation's first steps, and DFT finished it. No distortion of lower symmetry was looked for, except any that an order of spins or orbitals brings, so the crystal may be unstable against one.", "The hull is built from a list of measured and predicted phases of these elements, in the same method. Most of those were relaxed by a learned potential and then loosely by DFT, which in a few left the potential's cell as it was.", "In our tests the cohesive energies of 22 transition metals missed by 0.4 eV per atom on average, and a compound carries its elements' errors in proportion.", "The states at the Fermi level are averaged over about 0.1 eV.", "A label such as K1 counts that element's sites, in the structure's order.", "The formation energy is relative to bcc K, fcc Ag, fcc Cu and Cl₂ molecules.", "Our list of phases has no other structure of this formula, so none was compared.", "r²SCAN binds monovalent Cu in halides too weakly against divalent Cu and the metal, by 0.3 to 0.5 eV for each Cu atom in our tests against measurement. So it makes the real CuCl, CuBr and CuI unstable, and halides with less Cu too stable.", "Without a U, r²SCAN+rVV10 can turn an insulating oxide or halide with moments into a metal.", "r²SCAN+rVV10 can give a metal moments that are too large, or that the real one lacks, and can choose the wrong order."], "caution": "Some of these results are doubtful; see the notes after them.", "values": {"formation_energy_eV_per_atom": -1.374, "energy_above_hull_meV_per_atom": 66, "cohesive_energy_eV_per_atom": 3.14, "band_gap_eV": 0.0, "states_at_fermi_level_per_eV_per_atom": 0.41, "unenhanced_sommerfeld_coefficient_mJ_per_K2_per_mol_of_atoms": 0.96, "density_g_per_cm3": 2.9, "volume_Å3_per_atom": 26.03, "magnetic_order": "antiferromagnetic", "kind_of_order_is_decided_in_this_method": true, "net_moment_μB_per_formula_unit": 0.0, "dimensions_of_bonding": 3, "is_polar": false, "nearest_neighbours_Å": {"Cu–Cl": 2.16, "Ag–Cl": 2.59, "K–Cl": 2.96}, "neighbours": {"K1": "12 Cl (6 at 3.42 and 6 at 4.02 Å) [KCl₁₂ icosahedron]", "K2": "10 Cl (1 at 2.96, 3 at 3.26 and 6 at 3.52 Å)", "Ag": "6 Cl at 2.59 Å [AgCl₆ octahedron, angles 84 to 96°]", "Cu": "4 Cl (1 at 2.16 and 3 at 2.27 Å) [CuCl₄ tetrahedron, angles 98 to 119°]", "Cl1": "1 Cu at 2.16 Å and 4 K (1 at 2.96 and 3 at 4.02 Å)", "Cl2": "1 Cu at 2.27 Å, 1 Ag at 2.59 Å (Cu–Cl–Ag 170°) and 4 K (1 at 3.26, 1 at 3.42 and 2 at 3.52 Å)"}, "shortest_distances_of_other_pairs_Å": {"K–Cu": 3.7}, "lowest_mixture_of_other_formulas": [{"formula": "KCuCl3", "space_group": "P2_1/c", "share_of_atoms": 0.714, "formation_energy_eV_per_atom": -1.425, "structure_is_from": "the Materials Project"}, {"formula": "AgCl", "space_group": "Fm-3m", "share_of_atoms": 0.143, "formation_energy_eV_per_atom": -0.673, "structure_is_from": "the Materials Project"}, {"formula": "KCl", "space_group": "Fm-3m", "share_of_atoms": 0.143, "formation_energy_eV_per_atom": -2.288, "structure_is_from": "the Materials Project"}], "energy_above_that_mixture_meV_per_atom": 66}, "structure": {"cell": {"a": 6.906, "c": 8.825}, "sites": [["K", "1a", 0, 0, 0], ["K", "2d", "1/3", "2/3", 0.3922], ["Ag", "1b", 0, 0, 0.5], ["Cu", "2d", "1/3", "2/3", 0.8119], ["Cl", "2d", "1/3", "2/3", 0.0566], ["Cl", "6i", 0.1679, 0.8321, 0.6859]], "relaxed_in": "r²SCAN+rVV10", "before_relaxation": {"source": "a calculated one from the Alexandria database", "space_group": "P-3m1", "cell": {"a": 7.084, "c": 8.988}, "sites": [["K", "1a", 0, 0, 0], ["K", "2d", "1/3", "2/3", 0.3822], ["Ag", "1b", 0, 0, 0.5], ["Cu", "2d", "1/3", "2/3", 0.8038], ["Cl", "2d", "1/3", "2/3", 0.0455], ["Cl", "6i", 0.1691, 0.8309, 0.6781]]}}, "notes_on_the_results": {"notes": ["Through its 6 Cl, Ag shares corners with 6 Cu. Through its 4 Cl, Cu shares corners with 3 Ag. That count leaves out K.", "The Ag ions lie on a symmetry axis and, by a rough count from the net moment, may have their d level partly filled, and no run started from a Jahn–Teller distortion that alternates from ion to ion. So r²SCAN+rVV10 could have missed a gap that needs such a distortion, or an order of the orbitals or charges.", "Its Fermi level lies about 0.2 eV below a gap of about 3.3 eV, with 4 holes between them for every 28 atoms."], "on_the_method": {"known_error": "On compounds with a large volume per atom in our tests, it missed measured formation enthalpies by 0.06 eV per atom and volumes by 1.7% on average. Its competing phases and elements may have used any of our builds. Put on one zero, their energies agreed within 0.13 meV per atom in nine of ten, but about one magnetic run in fifty ended in another state."}}, "run_times": {"relaxation_and_ground_state": ["The learned potential PET-MAD, first guess at the structure, which DFT may not use (14 atoms): 15 s on 4 vCPUs (AMD EPYC).", "r²SCAN+rVV10 single point, 2 runs (14 atoms): 14 s (100 k-points, light settings) and 15 s (36 k-points, spin-polarised) on 4 vCPUs (Intel Xeon).", "r²SCAN+rVV10 single point, 16 runs (spin-polarised): from 7 s (14 atoms, 100 k-points, light settings) to 42 s (28 atoms, 72 k-points, light settings) on 16 vCPUs, summing to 5.1 min.", "r²SCAN+rVV10 relaxation (14 atoms, 135 k-points, spin-polarised, 4 steps): 17 s on 16 vCPUs (Intel Xeon).", "r²SCAN+rVV10 single point with band energies (28 atoms, 144 k-points, bands at 57 k-points, spin-polarised): 51 s on 16 vCPUs (AMD EPYC).", "Together these used 1.7 vCPU-hours."]}}